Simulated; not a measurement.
{"series": "Loss of OH from Ti(OH)Z3 as a radical, in the gas", "what_changes": "the ligand Z, which stays", "about": "These values are gathered from the members' own records, and the series may have further members that aren't given here. A pair of members is compared in the methods that have both. The methods disagree on it if two put it in opposite orders, each by more than any stated margin, and it's otherwise too close to tell if one is within that margin. Signs are counted likewise. A percentage is null where the mean size is within the margin. Agreement between methods doesn't show that they're right.", "quantities": [{"quantity": "the reaction's enthalpy at 298 K, in kJ/mol", "methods_and_checks": ["Single points, in Gaussian bases, on PBE0-D3(BJ) structures, with shared vibrational and spin–orbit terms. CCSD(T) is in a triple-zeta basis, with MP2's correction to quadruple zeta. A member may never have been made. The check that follows covers only the members that are marked as within it. On 30 measured transition metals' bond enthalpies (nearly all to F, Cl or methyl, and none of them to Zr or Hf), ωB97M-V is off by a mean of 18 kJ/mol (4.8%), and passes the marks that were set beforehand."], "members": [{"member": "TiF3(OH) (Z = F)", "ωB97M-V": 431.7, "PBE0-D3(BJ)": 433.9, "r²SCAN-D4": 463.9, "ωB97M(2)": 445.6, "CCSD(T)": 446.0}, {"member": "TiCl3(OH) (Z = Cl)", "ωB97M-V": 406.2, "PBE0-D3(BJ)": 412.4, "r²SCAN-D4": 444.2, "ωB97M(2)": 430.3, "CCSD(T)": 430.4}, {"member": "Ti(NMe2)3(OH) (Z = NMe2, dimethylamido)", "ωB97M-V": 471.9, "PBE0-D3(BJ)": 468.8, "r²SCAN-D4": 489.7, "ωB97M(2)": 492.6, "CCSD(T)": 496.6}, {"member": "Ti(OH)4 (Z = OH, hydroxo)", "ωB97M-V": 424.6, "PBE0-D3(BJ)": 427.0, "r²SCAN-D4": 453.9, "ωB97M(2)": 438.3, "CCSD(T)": 440.4}, {"member": "Ti(OH)(OMe)3 (Z = OMe, methoxo)", "ωB97M-V": 424.2, "PBE0-D3(BJ)": 424.8, "r²SCAN-D4": 450.5, "ωB97M(2)": 438.4, "CCSD(T)": 439.6}], "agreement": {"margin": 4.0, "all methods": {"on_each_member's_sign": {"agree": 5, "disagree": 0}, "on_each_pair's_order": {"agree": 9, "disagree": 0, "too_close_to_tell": 1}}, "PBE0-D3(BJ) against ωB97M-V": {"on_each_member's_sign": {"agree": 5, "disagree": 0}, "on_each_pair's_order": {"agree": 9, "disagree": 0, "too_close_to_tell": 1}, "mean_difference": 1.66, "mean_absolute_difference_as_percent_of_the_mean_size": 0.7, "mean_absolute_difference_in_changes_between_members_as_percent_of_their_mean_size": 14.7}, "r²SCAN-D4 against ωB97M-V": {"on_each_member's_sign": {"agree": 5, "disagree": 0}, "on_each_pair's_order": {"agree": 9, "disagree": 0, "too_close_to_tell": 1}, "mean_difference": 28.7, "mean_absolute_difference_as_percent_of_the_mean_size": 6.7, "mean_absolute_difference_in_changes_between_members_as_percent_of_their_mean_size": 33.3}, "ωB97M(2) against ωB97M-V": {"on_each_member's_sign": {"agree": 5, "disagree": 0}, "on_each_pair's_order": {"agree": 9, "disagree": 0, "too_close_to_tell": 1}, "mean_difference": 17.3, "mean_absolute_difference_as_percent_of_the_mean_size": 4.0, "mean_absolute_difference_in_changes_between_members_as_percent_of_their_mean_size": 19.9}, "CCSD(T) against ωB97M-V": {"on_each_member's_sign": {"agree": 5, "disagree": 0}, "on_each_pair's_order": {"agree": 9, "disagree": 0, "too_close_to_tell": 1}, "mean_difference": 18.9, "mean_absolute_difference_as_percent_of_the_mean_size": 4.4, "mean_absolute_difference_in_changes_between_members_as_percent_of_their_mean_size": 21.3}}}, {"quantity": "the length of the bond that breaks, in Å", "methods_and_checks": ["Relaxed in PBE0-D3(BJ), in the DFT code. On 33 measured gas-phase bond lengths, PBE0-D3(BJ) is off by a mean of 0.009 Å (0.5%), and passes the marks that were set beforehand."], "members": [{"member": "TiF3(OH) (Z = F)", "PBE0-D3(BJ)": 1.766}, {"member": "TiCl3(OH) (Z = Cl)", "PBE0-D3(BJ)": 1.748}, {"member": "Ti(NMe2)3(OH) (Z = NMe2, dimethylamido)", "PBE0-D3(BJ)": 1.833}, {"member": "Ti(OH)4 (Z = OH, hydroxo)", "PBE0-D3(BJ)": 1.802}, {"member": "Ti(OH)(OMe)3 (Z = OMe, methoxo)", "PBE0-D3(BJ)": 1.821}]}]}